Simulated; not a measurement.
{"formula": "Tm5In3", "space_group": "P6_3/mcm", "property": "relaxed structure and formation energy", "method": {"name": "r²SCAN", "program": "our DFT code", "known_error": "On compounds of trivalent lanthanides with 4f in the core in our tests, it missed measured volumes by 1.5% and five formation enthalpies by 0.1 eV per atom on average. Its competing phases and elements may have used one too. Put on one zero, their energies agreed within 0.13 meV per atom in nine of ten, but about one magnetic run in fifty ended in another state."}, "notes": ["A learned potential took the relaxation's first steps, and DFT finished it. No distortion of lower symmetry was looked for, except any that an order of spins or orbitals brings, so the crystal may be unstable against one.", "The hull is built from a list of measured and predicted phases of these elements, in the same method. Most of those were relaxed by a learned potential and then loosely by DFT, which in a few left the potential's cell as it was.", "The states at the Fermi level are averaged over about 0.1 eV.", "A label such as Tm1 counts that element's sites, in the structure's order.", "A real form can lie above another if it is made at high pressure or temperature. DFT can also misrank two forms, as r²SCAN puts rutile above anatase, and hcp Co above bcc.", "Tm is calculated as trivalent, with its 4f electrons held in the core, so their moment and levels are left out. Its PAW file is pslibrary's, regenerated with an added f projector that was set by agreement with VASP."], "structure": {"cell": {"a": 8.89, "c": 6.449}, "sites": [["Tm", "4d", "1/3", "2/3", 0], ["Tm", "6g", 0.2374, 0, 0.25], ["In", "6g", 0.5987, 0, 0.25]], "relaxed_in": "r²SCAN", "before_relaxation": {"source": "a calculated one from the Materials Project", "space_group": "P6_3/mcm", "cell": {"a": 8.909, "c": 6.573}, "sites": [["Tm", "4d", "1/3", "2/3", 0], ["Tm", "6g", 0.2435, 0, 0.25], ["In", "6g", 0.6022, 0, 0.25]]}}, "values": {"formation_energy_eV_per_atom": -0.485, "energy_above_hull_meV_per_atom": 14, "band_gap_eV": 0.0, "states_at_fermi_level_per_eV_per_atom": 1.09, "unenhanced_sommerfeld_coefficient_mJ_per_K2_per_mol_of_atoms": 2.58, "density_g_per_cm3": 8.95, "volume_Å3_per_atom": 27.59, "magnetic_order_without_4f_moments": "none", "dimensions_of_bonding": 3, "is_polar": false, "nearest_neighbours_Å": {"Tm–In": 3.11}, "neighbours": {"Tm1": "6 In at 3.16 Å and 8 Tm (2 at 3.22 and 6 at 3.83 Å)", "Tm2": "5 In (2 at 3.11, 1 at 3.21 and 2 at 3.54 Å) and 10 Tm (2 at 3.66, 4 at 3.83 and 4 at 3.85 Å)", "In": "9 Tm at 3.11 to 3.54 Å and 2 In at 3.67 Å"}, "lowest_mixture_of_other_formulas": [{"formula": "Tm3In2", "space_group": "I4/mcm", "share_of_atoms": 0.625, "formation_energy_eV_per_atom": -0.529, "structure_is_by_analogy": true}, {"formula": "Tm2In", "space_group": "P6_3/mmc", "share_of_atoms": 0.375, "formation_energy_eV_per_atom": -0.449, "structure_is_from": "the Materials Project"}], "energy_above_that_mixture_meV_per_atom": 14}, "notes_on_the_results": {"notes": ["The formation energy is relative to hcp Tm (with weak ferromagnetic 5d moments in r²SCAN; another order or stacking of that metal may lie slightly lower) and tetragonal In.", "Another structure of this formula, one built by analogy with a form of Ho₅In₃, in space group I4/mcm, lies 12 meV per atom below the crystal. That structure has a formation energy of −0.498 eV per atom and 26.6 Å³ per atom, and is listed with 16 atoms in its primitive cell. On its own mesh of k-points, that structure's gap is zero in r²SCAN.", "The relaxed crystal is itself among the listed phases, one from the Materials Project, and the Materials Project or the COD lists a sample in its space group.", "Formation energies here have false steps from one lanthanide to the next. The energy above the hull mostly cancels these steps. These calculations overstate the lanthanides' contraction. In our r²SCAN tests against measured cells, insulators' volumes were typically 2% too large with Pr or Nd and 1 to 2% too small with Dy to Tm, against 0.5% too large with Y, La or Lu.", "No lower state came from starting with parallel or opposed spins.", "In r²SCAN the crystal came out without moments, but a metal with much Tm can have a lower state with weak 5d moments, as the element has. Its formation energy, and any height above the hull, would then be slightly too high."]}, "run_times": {"relaxation_and_ground_state": ["The learned potential PET-OMat, first guess at the structure, which DFT may not use (16 atoms): 7 s on 4 vCPUs (AMD EPYC).", "Our DFT code, r²SCAN single point, 7 runs (16 atoms): from 16 s (96 k-points, light settings) to 2.3 min (96 k-points, spin-polarised, light settings) on 4 vCPUs (AMD EPYC), summing to 6.5 min.", "Our DFT code, r²SCAN single point, 10 runs: from 13 s (16 atoms, 288 k-points) to 1.8 min (32 atoms, 48 k-points, spin-polarised, light settings) on 16 vCPUs (AMD EPYC), summing to 6.7 min.", "Our DFT code, r²SCAN relaxation (16 atoms, 150 k-points, 4 steps): 20 s on 16 vCPUs (AMD EPYC).", "Our DFT code, r²SCAN single point with band energies (16 atoms, 150 k-points, bands at 68 k-points): 22 s on 16 vCPUs (AMD EPYC).", "Together these used 2.4 vCPU-hours."]}}